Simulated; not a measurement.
{"formula": "La2Ag2O2TeSe", "space_group": "P4mm", "property": "point defect", "of": {"defect": "Zr on La's site", "site": ["La", "1b", 0.5, 0.5, 0.5995]}, "method": {"name": "HSE06 supercell at one k-point, with the atoms held where r²SCAN left them after a search in PBEsol, and corrected for its size", "program": "VASP 6.6.1, with our DFT code for the band gap and the permittivities, and pydefect 0.10.1 for the correction"}, "notes": ["Where Zr has a partly filled d or f shell, its levels are less sure, since its structures and spins come from semilocal functionals, and a hybrid too can misplace such a shell.", "Only the nearest neighbours are listed, so longer bonds may be left out.", "The remaining notes are on the crystal's structure and ground state.", "r²SCAN puts Cu's and Ag's filled d levels too high, so such a compound's gap is typically 0.6 to 1.1 eV too narrow, and can close.", "With spin–orbit coupling a gap in r²SCAN is usually too narrow, so it needn't be nearer the real one than the gap without."], "values": {"host_band_gap_eV": 2.05, "stable_charges": [1, 0], "transition_levels": [{"charges": "+1/0", "above_valence_band_eV": 1.78, "below_conduction_band_eV": 0.26}]}, "structure": {"cell": {"a": 4.183, "c": 9.701}, "sites": [["Ag", "2c", 0.5, 0, 0], ["La", "1a", 0, 0, 0.3555], ["La", "1b", 0.5, 0.5, 0.5995], ["O", "2c", 0.5, 0, 0.4788], ["Te", "1a", 0, 0, 0.7943], ["Se", "1b", 0.5, 0.5, 0.1888]], "relaxed_in": "r²SCAN", "starting_structure": "a calculated one from the Open Quantum Materials Database"}, "ground_state": {"method": "r²SCAN", "program": "our DFT code", "energy_above_hull_meV_per_atom": 3, "magnetic_order": "none"}, "notes_on_the_results": {"notes": ["Charges from +1 to −1 were calculated, in a supercell of 64 atoms whose images lie 11.8 Å apart. There, at one mean-value k-point, away from Γ, VASP relaxed ten defect structures with PBEsol, and then, with r²SCAN, the best at each charge that the defect held. A relaxation stops, often at its first step in the second functional, once it is predicted to gain under 4 meV more in the first or 8 meV in the second, and that gain is counted. One that runs out of steps may have up to 50 meV left. The size correction (after Kumagai and Oba) uses a static permittivity of 17 to 23 by axis. Of two sites it is on the one that is lowest at a charge of +1, by 0.28 eV in PBEsol. Its other charges were started only there, and on another site its levels may differ.", "VASP then ran HSE06 on three of the defect's structures and on the perfect cell, with the atoms held. Those are the states that were stable in r²SCAN or might become so, with any other spin that lay lowest in PBEsol but that neither of the two could hold, and the hybrid hasn't tested any other charge. The valence-band top is the perfect cell's highest level, moved by r²SCAN's step from its k-point to the true top, and the gap of 2.0 eV is HSE06's by our DFT code. These values leave out spin–orbit coupling, which narrows the ground state's gap by 0.19 eV.", "As the Fermi level rises through the gap, the defect's charge goes from +1 to 0. (+1/0) lies 1.78 eV above the valence-band top and 0.26 eV below the conduction-band bottom. No negative state was found to be stable in the gap (though the crossing (0/−1) lies only 0.11 eV inside the conduction band).", "Counting from the valence-band top, the study from r²SCAN's energies, in the same gap, has (+1/0) at 1.77 eV.", "At a charge of +1, it has 4 O at 2.08 Å, where La had 4 O at 2.40 Å, and lies 0.4 Å off the site. At a charge of 0, with one unpaired electron and 74% of the atoms' spin on one Zr, it has 4 O at 2.10 Å, where La had 4 O at 2.40 Å, and lies 0.5 Å off the site."], "on_the_method": {"known_error": "Twenty donors' levels were 0.13 eV from measured ones on average, but the eight deeper than 0.1 eV were 0.3 off and the worst 1.2."}}, "run_times": {"this_property": ["Our DFT code, r²SCAN single point (8 atoms, 64 k-points): 11 s on 4 vCPUs (AMD EPYC).", "Our DFT code, HSE06 single point with band energies (8 atoms, 64 k-points, bands at 1 k-point): 46 s on 16 vCPUs (AMD EPYC).", "Our DFT code, r²SCAN single point with band energies (8 atoms, 147 k-points, bands at 4 k-points): 12 s on 4 vCPUs (AMD EPYC).", "Our DFT code, r²SCAN DFPT Γ-point phonons, permittivity and Born charges with their ground state (8 atoms, 100 k-points, further k-points of its own for the field's response): 39 s on 16 vCPUs (AMD EPYC).", "pydefect, finite-size charge corrections, 13 runs: 2 to 3 s each on 4 vCPUs, summing to 28 s.", "Its runs, timed or not, include those on the perfect crystal, and the semilocal search for the defect's structures."]}}